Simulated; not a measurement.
{"material": "amorphous SiO₂/largely crystalline HfO₂ with an oxide layer of 50% Al and 50% Ba", "family": "dipole layers between amorphous silica and largely crystalline hafnia", "design": {"dopant": "Ba", "codopant": "Al", "share": 50}, "added_cations_1e14_per_cm2": {"Al": 3.63, "Ba": 3.63}, "method": "Learned potentials made this structure. NEP89 quenched the two films, and PET-MAD relaxed them, and then, with every mass set to 25 u, melted the middle of the stack at 5000 K, held it at 3200 K for 4.5 ps, cooled it to 1400 K in 9 ps and then to 100 K, and relaxed it. r²SCAN at 500 eV (PAW, Γ point, dipole correction) then relaxed it for up to 12 steps, towards 0.12 eV/Å. Atoms tagged 0 stayed where the potentials put them, and those tagged 2 moved as one body. The undoped stacks' and crystalline oxides' values were calculated beforehand in the DFT code, with the same PAW files. A threshold shift is the vacuum step of a blank, which is the same stack with a layer of HfO₂, less this stack's.", "check_against_measurements": "This method missed its check: for six elements, differences between mean shifts were 0.32 V off, where 0.25 was allowed and predicting no change gives 0.44. That supports a large change's direction, and not its size. The other quantities are unchecked. Measured with Al alone, in other stacks: +40 mV for each 10¹⁴/cm² (Suarez-Segovia et al., IEEE Electron Device Letters), and +0.12 V for 0.56 nm of its oxide (Zheng et al., IEEE Transactions on Electron Devices, 2022). No measured shift was compared for Ba.", "limits": "There is no silicon channel, gate metal or fixed charge, and the layer was put at the interface by hand. The potentials have no explicit long-range electrostatics. PET-MAD's energies favour large dipoles more than r²SCAN's do, so it probably exaggerates differences between layers. The slab's free faces can set its gap. The melt's height is fixed by an assumed volume for each oxide, which the added thickness mostly repeats.", "note": "This is one small glass. Its step scatters from glass to glass by 0.6 to 1.2 V, depending on the layer, so only the mean of many is a prediction. A state's shares are as the DFT code divides it among the atoms, and another division would give other shares.", "zero_of_the_shifts": "The blank only adds HfO₂ to HfO₂, which should shift nothing, yet its vacuum step lies 0.26 ± 0.05 V from that of the stack with no layer, for an unknown cause. So the zero of these shifts is unsure by about that much, and those from the blank were mostly more negative than the measured ones.", "threshold_shift_of_all_cells_V": {"mean": -0.695, "standard_error": 0.081, "cells": 128, "mean_from_the_stack_with_no_layer": -0.43}, "r2SCAN": {"vacuum_step_hafnia_less_silica_eV": -2.038, "slab_gap_eV": 3.43, "highest_filled_state_shares": {"O": 0.93, "Si": 0.05, "Hf": 0.0, "Ba": 0.02, "Al": 0.0}, "lowest_empty_state_shares": {"O": 0.4, "Si": 0.0, "Hf": 0.6, "Ba": 0.0, "Al": 0.0}, "threshold_shift_V": 0.394, "largest_force_left_eV_per_angstrom": 0.104, "dopants": {"Al": {"effective_coordination_number": 4.22, "oxygen_bond_angstrom": 1.793, "share_of_its_oxygens_on_Si": 0.33, "share_of_its_oxygens_on_Hf": 0.67}, "Ba": {"effective_coordination_number": 5.57, "oxygen_bond_angstrom": 2.759, "share_of_its_oxygens_on_Si": 0.67, "share_of_its_oxygens_on_Hf": 0.46}}, "Si_O_Si_bridges": 42, "oxygens_on_one_Si": 12, "O_O_bonds": 0}, "structure_from_the_learned_potentials": {"cell_angstrom": [10.5, 10.5, 29.0], "elements": "O O O O O O Si Si Si O O O Si O Si Si Si Si O O O O O Si O O O Si O O Si O O O Si O O O Si O O Si O O O O O Si Si O Si O O O O O Si O O Si O Si O Si Si Si O O Si O O O O Hf Hf O Hf Hf O O Hf O O O Hf O O O O O O O Hf O Hf O O O O O Hf Hf O O O Hf Hf Hf O Hf O Hf O O O Hf O Hf O O O O O Hf O O O O O Hf O O Hf O Hf O O O Hf O O Hf Hf O Ba O O O Ba Al Ba Ba O Al O O O Al O O Al O", "tags": "110011000000110100011000011101011011011011000001000010111000010101010111122221121222212121222121212221222112111121121212212111122212111111112212111111111111111111", "positions_angstrom": [[9.908, 5.553, 12.738], [3.048, 4.578, 10.021], [2.245, 6.961, 6.144], [9.739, 0.756, 5.358], [3.096, 2.411, 11.308], [6.908, 10.18, 10.448], [4.377, 3.445, 6.926], [8.325, 4.834, 6.706], [2.793, 5.748, 7.073], [3.972, 4.904, 6.294], [1.731, 2.239, 8.996], [9.006, 8.667, 5.686], [5.731, 6.594, 15.18], [2.694, 7.677, 13.552], [6.05, 4.673, 8.934], [7.793, 0.475, 11.615], [5.438, 9.182, 6.762], [8.047, 7.608, 6.483], [8.058, 1.578, 7.129], [3.72, 0.724, 13.22], [3.111, 5.008, 13.472], [2.16, 9.079, 7.895], [0.265, 2.458, 6.934], [9.608, 6.411, 8.717], [4.755, 3.789, 8.486], [6.735, 4.472, 12.443], [2.254, 5.174, 16.026], [0.221, 10.103, 11.424], [3.973, 8.956, 6.087], [6.997, 3.794, 9.856], [6.451, 1.424, 7.006], [9.402, 0.619, 11.184], [7.064, 1.949, 11.75], [10.213, 9.863, 7.565], [10.025, 4.758, 11.348], [0.876, 3.986, 10.955], [1.187, 9.284, 5.488], [5.458, 5.948, 9.703], [3.226, 0.826, 11.682], [9.506, 5.06, 7.819], [9.536, 5.954, 10.275], [2.345, 4.194, 14.69], [5.422, 9.258, 8.405], [1.712, 4.614, 7.545], [3.032, 2.526, 6.812], [6.487, 8.022, 6.356], [5.645, 2.652, 6.294], [3.82, 5.972, 9.88], [9.346, 2.083, 6.268], [3.34, 6.514, 8.385], [2.411, 8.58, 6.359], [6.914, 4.845, 7.553], [9.016, 3.518, 11.379], [8.411, 7.38, 8.092], [0.414, 9.315, 10.032], [10.368, 9.257, 12.716], [2.17, 3.265, 10.304], [0.404, 7.352, 8.488], [8.251, 6.157, 5.769], [1.647, 2.975, 7.567], [6.047, 0.08, 6.203], [3.58, 6.525, 12.977], [5.942, 1.275, 8.539], [7.406, 3.523, 11.385], [10.173, 9.781, 5.944], [5.582, 10.487, 9.516], [8.738, 3.546, 5.785], [4.287, 0.198, 10.54], [0.667, 8.96, 8.509], [7.734, 10.252, 13.021], [3.65, 6.68, 11.33], [5.103, 6.623, 13.688], [2.076, 9.036, 19.974], [2.027, 4.366, 22.11], [9.024, 4.359, 22.116], [0.275, 0.224, 21.818], [0.28, 6.949, 23.211], [7.325, 7.971, 19.585], [0.113, 4.118, 18.031], [7.278, 5.475, 21.831], [8.966, 0.062, 18.045], [7.278, 0.226, 21.825], [5.529, 5.805, 23.642], [0.259, 2.946, 21.627], [3.776, 1.696, 23.211], [8.441, 6.006, 17.354], [2.025, 0.556, 23.628], [3.775, 4.034, 17.92], [5.524, 2.994, 23.595], [0.388, 9.3, 17.957], [2.035, 8.249, 23.574], [3.794, 8.198, 21.623], [0.271, 1.697, 23.21], [2.059, 0.28, 15.846], [3.785, 6.951, 23.21], [0.572, 6.536, 18.448], [9.031, 8.246, 23.588], [9.99, 6.717, 15.187], [2.031, 5.809, 23.634], [2.018, 2.996, 23.577], [5.53, 9.611, 22.106], [0.206, 8.16, 19.566], [9.027, 0.551, 23.636], [3.779, 0.226, 21.816], [5.535, 8.247, 23.586], [7.135, 2.685, 19.435], [5.226, 0.408, 17.689], [5.53, 4.36, 22.119], [1.872, 1.544, 19.614], [3.714, 2.738, 19.515], [2.023, 4.115, 19.918], [5.234, 5.371, 17.932], [5.521, 0.551, 23.634], [7.709, 8.752, 17.812], [3.31, 6.505, 18.593], [7.274, 1.697, 23.218], [8.896, 1.609, 19.599], [9.026, 9.61, 22.109], [3.724, 9.444, 17.922], [9.033, 5.804, 23.64], [3.784, 2.947, 21.63], [0.093, 1.347, 17.732], [3.782, 5.473, 21.826], [1.883, 0.31, 17.901], [0.804, 3.869, 14.361], [5.453, 4.12, 19.942], [5.432, 1.579, 19.496], [9.017, 2.994, 23.594], [7.272, 2.944, 21.633], [2.028, 9.615, 22.103], [9.052, 9.451, 19.916], [0.276, 5.472, 21.825], [3.947, 8.183, 19.47], [9.187, 9.766, 16.046], [0.123, 2.659, 19.457], [8.982, 4.172, 19.938], [7.218, 1.051, 17.766], [6.16, 5.08, 15.764], [1.964, 5.078, 18.027], [5.759, 6.81, 19.231], [0.274, 8.196, 21.625], [7.282, 6.951, 23.217], [8.667, 7.839, 16.172], [7.284, 8.195, 21.628], [5.767, 2.856, 14.028], [9.008, 6.869, 19.791], [4.84, 6.953, 16.476], [6.914, 3.908, 17.822], [2.015, 7.97, 15.747], [9.508, 5.472, 18.744], [8.23, 7.716, 12.439], [9.977, 0.937, 14.324], [5.637, 9.308, 19.918], [9.994, 5.055, 14.439], [4.959, 0.731, 15.772], [3.571, 1.514, 17.838], [3.192, 2.831, 14.938], [7.771, 4.629, 16.438], [8.713, 4.049, 15.147], [7.12, 7.459, 15.024], [3.397, 1.05, 14.966], [1.66, 0.364, 11.605]]}, "structure_after_r2SCAN": {"cell_angstrom": [10.5, 10.5, 29.0], "elements": "O O O O O O Si Si Si O O O Si O Si Si Si Si O O O O O Si O O O Si O O Si O O O Si O O O Si O O Si O O O O O Si Si O Si O O O O O Si O O Si O Si O Si Si Si O O Si O O O O Hf Hf O Hf Hf O O Hf O O O Hf O O O O O O O Hf O Hf O O O O O Hf Hf O O O Hf Hf Hf O Hf O Hf O O O Hf O Hf O O O O O Hf O O O O O Hf O O Hf O Hf O O O Hf O O Hf Hf O Ba O O O Ba Al Ba Ba O Al O O O Al O O Al O", "tags": "110011000000110100011000011101011011011011000001000010111000010101010111122221121222212121222121212221222112111121121212212111122212111111112212111111111111111111", "positions_angstrom": [[9.903, 5.622, 12.677], [3.054, 4.558, 10.022], [2.245, 6.961, 6.144], [9.739, 0.756, 5.358], [3.071, 2.399, 11.301], [6.882, 10.152, 10.422], [4.377, 3.445, 6.926], [8.325, 4.834, 6.706], [2.793, 5.748, 7.073], [3.972, 4.904, 6.294], [1.731, 2.239, 8.996], [9.006, 8.667, 5.686], [5.552, 6.568, 14.959], [2.356, 7.555, 13.345], [6.05, 4.673, 8.934], [7.751, 0.493, 11.559], [5.438, 9.182, 6.762], [8.047, 7.608, 6.483], [8.058, 1.578, 7.129], [3.666, 0.63, 13.129], [2.944, 4.925, 13.215], [2.16, 9.079, 7.895], [0.265, 2.458, 6.934], [9.608, 6.411, 8.717], [4.755, 3.789, 8.486], [6.639, 4.441, 12.434], [2.082, 5.154, 15.733], [0.172, 10.117, 11.39], [3.973, 8.956, 6.087], [7.051, 3.843, 9.84], [6.451, 1.424, 7.006], [9.355, 0.628, 11.133], [7.011, 1.955, 11.643], [10.213, 9.863, 7.565], [10.006, 4.764, 11.328], [0.841, 3.987, 10.902], [1.187, 9.284, 5.488], [5.448, 5.938, 9.708], [3.179, 0.798, 11.602], [9.506, 5.06, 7.819], [9.491, 5.946, 10.26], [2.199, 4.124, 14.441], [5.422, 9.258, 8.405], [1.712, 4.614, 7.545], [3.032, 2.526, 6.812], [6.487, 8.022, 6.356], [5.645, 2.652, 6.294], [3.806, 5.958, 9.845], [9.346, 2.083, 6.268], [3.34, 6.514, 8.385], [2.411, 8.58, 6.359], [6.914, 4.845, 7.553], [8.986, 3.534, 11.46], [8.411, 7.38, 8.092], [0.358, 9.292, 10.024], [10.313, 9.292, 12.691], [2.157, 3.264, 10.296], [0.404, 7.352, 8.488], [8.251, 6.157, 5.769], [1.647, 2.975, 7.567], [6.047, 0.08, 6.203], [3.357, 6.484, 12.813], [5.942, 1.275, 8.539], [7.374, 3.539, 11.381], [10.173, 9.781, 5.944], [5.568, 10.486, 9.491], [8.738, 3.546, 5.785], [4.252, 0.196, 10.476], [0.667, 8.96, 8.509], [7.658, 10.302, 12.978], [3.541, 6.751, 11.208], [4.848, 6.646, 13.526], [1.821, 9.054, 19.615], [1.77, 4.35, 21.771], [8.767, 4.344, 21.777], [0.018, 0.208, 21.479], [0.023, 6.933, 22.872], [7.082, 7.892, 19.26], [-0.139, 4.083, 17.691], [7.021, 5.459, 21.492], [8.716, 0.033, 17.752], [7.021, 0.21, 21.486], [5.272, 5.79, 23.303], [0.002, 2.93, 21.288], [3.519, 1.68, 22.872], [8.146, 6.011, 17.124], [1.768, 0.54, 23.289], [3.54, 3.948, 17.592], [5.266, 2.978, 23.256], [0.106, 9.208, 17.62], [1.778, 8.233, 23.235], [3.537, 8.182, 21.284], [0.014, 1.682, 22.871], [1.853, 0.245, 15.64], [3.528, 6.935, 22.872], [0.35, 6.466, 18.203], [8.773, 8.231, 23.249], [9.831, 6.667, 15.1], [1.774, 5.794, 23.295], [1.761, 2.98, 23.238], [5.273, 9.595, 21.768], [-0.048, 8.116, 19.246], [8.769, 0.535, 23.297], [3.522, 0.21, 21.477], [5.278, 8.232, 23.247], [6.909, 2.626, 19.124], [5.025, 0.273, 17.537], [5.272, 4.344, 21.78], [1.616, 1.505, 19.344], [3.471, 2.681, 19.201], [1.77, 4.068, 19.59], [5.005, 5.289, 17.668], [5.264, 0.535, 23.295], [7.424, 8.744, 17.516], [3.068, 6.421, 18.3], [7.017, 1.681, 22.879], [8.671, 1.577, 19.318], [8.768, 9.594, 21.77], [3.469, 9.322, 17.603], [8.776, 5.788, 23.301], [3.527, 2.931, 21.291], [-0.125, 1.28, 17.454], [3.525, 5.457, 21.487], [1.655, 0.207, 17.696], [0.646, 3.769, 14.165], [5.198, 4.099, 19.611], [5.204, 1.543, 19.265], [8.76, 2.978, 23.255], [7.015, 2.928, 21.294], [1.771, 9.599, 21.764], [8.798, 9.407, 19.599], [0.019, 5.456, 21.486], [3.71, 8.101, 19.148], [8.92, 9.783, 15.784], [-0.116, 2.626, 19.128], [8.742, 4.148, 19.615], [6.977, 1.038, 17.527], [5.942, 5.034, 15.499], [1.731, 5.02, 17.711], [5.494, 6.759, 18.979], [0.017, 8.181, 21.286], [7.025, 6.935, 22.878], [8.466, 7.85, 15.933], [7.027, 8.18, 21.289], [5.673, 2.679, 13.907], [8.769, 6.828, 19.504], [4.703, 6.941, 16.28], [6.692, 3.85, 17.524], [1.797, 7.961, 15.525], [9.28, 5.442, 18.444], [8.191, 7.756, 12.269], [9.927, 1.055, 14.242], [5.387, 9.291, 19.54], [9.878, 5.015, 14.331], [4.788, 0.638, 15.633], [3.35, 1.376, 17.633], [3.048, 2.772, 14.738], [7.549, 4.624, 16.18], [8.574, 4.008, 14.976], [6.962, 7.39, 14.76], [3.238, 0.992, 14.83], [1.604, 0.384, 11.527]]}, "run_times": ["melt and quench of 2 cells with the learned potential PET-MAD, 64 runs (162 atoms): 2,515 to 5,271 s each on 4 vCPUs (AMD EPYC, Intel Xeon).", "r²SCAN relaxation, 128 runs (162 atoms): 84 to 915 s each on 16 vCPUs (AMD EPYC, Intel Xeon).", "HSE06 single point, 4 runs (162 atoms): 379 to 1,149 s each on 16 vCPUs (AMD EPYC, Intel Xeon)."]}